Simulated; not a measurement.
{"formula": "Y2Ge3", "space_group": "P4/mbm", "property": "Bader charges", "method": {"name": "r²SCAN, with Bader's analysis of the density", "program": "our DFT code", "known_error": "In our tests on over 100 crystals, our DFT code's and VASP's mean charges of an element differed by 0.01 e in the median, and by about 0.3 e at most, in perchlorates, where our DFT code's match a calculation with all the electrons."}, "notes": ["Sites are numbered by element in the order of the structure's list, and are given only where an element's atoms differ by 0.05 e or more.", "A Bader charge is not an oxidation state: in a salt it's usually smaller, and in an alloy it also counts how the atoms share the space.", "Our own script averages the atoms' charges, and gives any maximum of the density on a bond between two like atoms of a non-metal or metalloid to those atoms.", "Electrons between the atoms, as in an electride, count as an atom's unless the density has a maximum there."], "structure": {"cell": {"a": 7.229, "c": 4.187}, "sites": [["Y", "4g", 0.1796, 0.6796, 0], ["Ge", "2b", 0, 0, 0.5], ["Ge", "4h", 0.3772, 0.8772, 0.5]], "relaxed_in": "r²SCAN", "starting_structure": "a calculated one from the Alexandria database"}, "values": {"mean_charges_e": {"Y": 1.61, "Ge": -1.08}, "charges_of_unlike_sites_e": {"Ge1": -0.69, "Ge2": -1.27}, "mean_basin_volumes_Å3": {"Y": 16.4, "Ge": 25.5}}, "ground_state": {"method": "r²SCAN", "program": "our DFT code", "energy_above_hull_meV_per_atom": 79, "magnetic_order": "none"}, "notes_on_the_results": {"notes": ["The remaining notes are on the crystal's structure and ground state.", "The crystal lies 79 meV per atom above another structure of this formula, one from our own calculations in space group Fmmm."]}, "run_times": {"this_property": ["Our DFT code, r²SCAN single point with Bader charges (10 atoms, 400 k-points): 33 s on 4 vCPUs (AMD EPYC)."]}}